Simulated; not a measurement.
{"defect": "a vacancy of Ga", "place": "3.2 Å into the GaAs from interface 2, the lower cation-terminated (001) face of GaAs under HfO₂", "stack": "HfO₂ on Ga-terminated GaAs(001)", "series": ["the Ga vacancy in a stack of HfO₂ on Ga-terminated GaAs(001), by its depth at interface 2, the lower cation-terminated (001) face of GaAs under HfO₂"], "model": "The clean cell has 215 atoms and is 11.3 × 11.3 Å in the plane. It repeats 15 Å of GaAs and 13 Å of amorphous HfO₂, with no vacuum. The cell is a periodic stack of 15 Å of GaAs(001), at its own r²SCAN lattice in the plane, and 13 Å of amorphous HfO₂, of about 9.5 g/cm³. The channel's two faces have 30 Ga–O and 2 Ga–H bonds. The film has just enough oxygen to close every shell. The learned potentials NEP89 and PET-MAD melted the film and cooled it over about 160 ps, with restraints that kept the faces' chosen bonds, the layers and a small dipole, and kept it from crystallising. It was chosen from several such quenches for a clean gap and a weak field in the channel, in r²SCAN. r²SCAN made and undid 12 defects in it, to let it settle, and relaxed its atoms and its period. A real interface has many local structures, and this is only one model.", "method": "Plane-wave PAW DFT in our DFT code, with waves that fade out about a cutoff of 510 eV and end at 561, the one k-point (¼, ¼, ¼) and 0.01 eV of Gaussian smearing. The meta-GGA r²SCAN and the screened hybrid HSE06 each relaxed all the atoms, at a fixed lattice. The learned potential PET-MAD, which knows no charge, relaxed 74 starts near this site and proposed 32 forms. Rough neutral single points, and then the relaxed states' orbitals, suggested which charges could be stable with the Fermi level between about -0.3 and 1.5 eV on HSE06's scale below. No charge past ±4 was tried, nor past ±2 in a cell that differs from the clean one only by an O atom or an added H. r²SCAN relaxed the likeliest forms, and some that were built by rule, with the charge +3, +2, +1, 0, −1, −2 or −3. In each charge that it held, it also relaxed any new form among the lowest two that another learned potential found from those forms and 32 or more distortions. That search had two rounds, whose starts and forms are counted together, repeats included. The second had more and other distortions, and handed up to twice as many forms to r²SCAN. HSE06 relaxed the lowest of them and further starts, with the charge +3, +2, +1, 0, −1, −2 or −3. Each charge's lowest state was then solved again, in every functional, with a free spin and a search for lower electronic states. A charge counts only if it stays at the defect. Its periodic images are removed by this study's own solution of Komsa and Pasquarello's model, with a Gaussian charge and a fitted dipole between layers of calculated permittivity, lined up at the far atoms. As a check, HSE06 relaxed each state again in a cell of twice the area, without that search. A layer's band edges are calculated apart, in the same functional on a k-mesh, and lined up by the potential at its inner atoms. They are the bulk material's, and lack a thin layer's confinement, though a monolayer's are those of the lone sheet. A crystal's have r²SCAN's shift from spin–orbit coupling, which nothing else has, and a glass's lie in the tails of its bands. No energy has vibrations or temperature.", "known_errors": "Against 10 measured levels of dangling bonds at Si and SiC under SiO₂, HSE06 was 0.58 eV off on average (28% of the gap). That failed our check, as it did no better between like cases than predicting no change. On Si its +1/0 levels were on average 0.31 eV too low (28%), and its 0/−1 levels 0.13 eV too high (12%). On SiC those of a C adatom over a second-layer C, which may not be the measured centre, were 2.01 eV too high (62%). Against 46 measured levels of main-group defects in bulk crystals, placed in the middle of such stacks' channels, HSE06 gave a value for 43, and was 0.13 eV off on average (7% of the gap). That missed our marks, but beat predicting no change between like cases. Against 24 measured levels of transition metals placed likewise, HSE06 was 0.18 eV off on average (13% of the gap). That passed our check. Against 9 measured levels in insulators, which are less surely assigned, HSE06 gave a value for 7, and was 0.54 eV off on average (8% of the insulator's calculated gap), mostly too low. That missed our marks, but beat predicting no change between like cases. Against 36 measured valence offsets at insulators, HSE06 was 0.73 eV off on average (36% of their size), mostly too low. That missed our marks, but beat predicting no change between like cases. HSE06's isotropic hyperfine couplings were a median of 22% from 9 measured ones. That missed our marks, but beat predicting no change between like cases. This stack's HSE06 barrier for holes from GaAs into amorphous HfO₂, as a mean over its interfaces, is 0.19 eV (8%) under the median of 3 laboratories' measurements, which span 0.8 eV. This stack's HSE06 barrier for electrons from the valence edge of GaAs into amorphous HfO₂, as a mean over its interfaces, is 0.06 eV (2%) over one laboratory's measurement. A 4×4 k-mesh moved r²SCAN's formation energies of seven defects by up to 0.03 eV (about 1%) in a stack on Si that is 12 Å wide, and a Si vacancy's by 0.18 eV (about 5%) in one of 11 Å. The search for forms had one round unless the method says two, and it can miss a lower one, above all in a glass. After one round, a harder search put some charge over 0.1 eV lower in r²SCAN in 18 of 70 random defects, by 0.55 eV on average (19% of those formation energies) and up to 1.3. After two, a third round did so in 8 of 50 others, by 0.47 eV on average (23% of those formation energies) and up to 1.0. A state with fewer than two unpaired electrons had our DFT code's light search for lower electronic states, and its standard one lowered none of 180 such states. In 139 defects, VASP's r²SCAN levels on the same structures differed by 0.02 eV on average (0.8% of the first layer's HSE06 gap).", "notes": ["In HSE06's charge +3, +2, +1 and 0 a neighbouring As has moved into the vacant site and left its own, which makes another defect. So a level between such a charge and another joins two different defects.", "In a cell of twice the area, charge 0 didn't stay at the defect or gave no result, so it may be bound only by the small cell.", "HSE06's charge −1 has opposed spins, and is a broken-symmetry state."], "conventions": "Edges, levels and orbitals count from each functional's own valence edge of GaAs, where that layer comes nearest to the defect. A formation energy has the Fermi level there, and exchanges atoms with α-Ga. A solid element has its r²SCAN structure, a dense k-mesh, and no spin unless it's Cr, Mn, Fe, Co or Ni. A hybrid's energy for a metal is a doubtful zero, as the program often warned there of an unstable state, and its search lowered Co and Ni by 0.1 to 0.3 eV an atom. Atoms keep their numbers in the clean stack. The near atoms' places count from the defect's centre, with z across the layers. Each is at its periodic image nearest that, so a bond may cross the cell's edge. An IAO charge is an atom's charge in our DFT code's intrinsic atomic orbitals. A distortion includes any shift of whole layers against each other, which so small a cell can exaggerate.", "the_site_in_the_clean_stack_in_HSE06": {"atoms": [{"atom": "Ga21", "bonds_angstrom": ["As 2.484", "As 2.487", "As 2.490", "As 2.500"], "bond_angles_degrees": [105.0, 107.4, 108.8, 109.6, 112.6, 113.3], "iao_charge": 0.08}], "distances_between_its_neighbours_angstrom": [3.94, 4.02, 4.04, 4.07, 4.15, 4.17]}, "band_edges_eV": {"HSE06": {"GaAs": {"valence": 0.0, "conduction": 1.25}, "amorphous HfO₂": {"valence": -2.21, "conduction": 3.34}}, "HISS": {"GaAs": {"valence": 0.0, "conduction": 1.62}, "amorphous HfO₂": {"valence": -2.59, "conduction": 3.76}}, "TASK": {"GaAs": {"valence": 0.0, "conduction": 1.56}, "amorphous HfO₂": {"valence": -1.81, "conduction": 3.51}}, "r²SCAN": {"GaAs": {"valence": 0.0, "conduction": 0.85}, "amorphous HfO₂": {"valence": -1.67, "conduction": 2.78}}, "G₀W₀ from HSE06, in the bulk crystal, on HSE06's scale, with no like correction to the defect's levels": {"known_error": "G₀W₀'s edges aren't shown to be better than the hybrids'. It has no vertex terms or vibrations, its gap of Si is 1.41 eV, or 26% over the 1.12 measured at room temperature, and a start from r²SCAN made seven crystals' gaps 6 to 15% narrower.", "GaAs": {"valence": -0.58, "conduction": 0.91}}}, "lowest held charges as the Fermi level rises through the gap of GaAs": {"HSE06": ["+3", "+1", "−2", "−3"], "HISS": ["+3", "−1", "−2", "−3"], "TASK": ["+3", "+1", "−1", "−2", "−3"], "r²SCAN": ["+3", "+1", "−2", "−3"]}, "charge_transition_levels": [{"charges": "+3/+2", "eV": {"HSE06": 0.5, "HISS": 0.69, "TASK": 0.28, "r²SCAN": 0.24}, "against GaAs": {"in the gap": ["HSE06", "HISS", "TASK", "r²SCAN"]}, "in_HSE06": {"both_charges_can_be_the_lowest": false, "mass_weighted_distortion_angstrom_root_u": 6.2, "from the edges of GaAs, eV": {"over_valence": 0.5, "under_conduction": 0.75}, "from the edges of amorphous HfO₂, eV": {"over_valence": 2.72, "under_conduction": 2.84}, "at the fixed atoms of charge +3": {"vertical_level_eV": 1.09, "relaxation_energy_eV": 0.59}, "at the fixed atoms of charge +2": {"vertical_level_eV": -0.16, "relaxation_energy_eV": 0.66}, "eV in a cell of twice the area": 0.49}}, {"charges": "+3/+1", "eV": {"HSE06": 0.31, "HISS": 0.63, "TASK": 0.11, "r²SCAN": 0.06}, "against GaAs": {"in the gap": ["HSE06", "HISS", "TASK", "r²SCAN"]}, "in_HSE06": {"both_charges_can_be_the_lowest": true, "mass_weighted_distortion_angstrom_root_u": 33.2, "note": "The two charges differ in their bonds, so the distortion and any relaxation energy include that rebonding, which may have a barrier.", "from the edges of GaAs, eV": {"over_valence": 0.31, "under_conduction": 0.94}, "from the edges of amorphous HfO₂, eV": {"over_valence": 2.52, "under_conduction": 3.03}, "eV in a cell of twice the area": 0.42}}, {"charges": "+2/+1", "eV": {"HSE06": 0.11, "HISS": 0.56, "TASK": -0.06, "r²SCAN": -0.11}, "against GaAs": {"in the gap": ["HSE06", "HISS"], "under the valence edge": ["TASK", "r²SCAN"]}, "in_HSE06": {"both_charges_can_be_the_lowest": false, "mass_weighted_distortion_angstrom_root_u": 32.5, "note": "The two charges differ in their bonds, so the distortion and any relaxation energy include that rebonding, which may have a barrier.", "from the edges of GaAs, eV": {"over_valence": 0.11, "under_conduction": 1.14}, "from the edges of amorphous HfO₂, eV": {"over_valence": 2.32, "under_conduction": 3.23}, "at the fixed atoms of charge +2": {"vertical_level_eV": 1.06, "relaxation_energy_eV": 0.95}, "eV in a cell of twice the area": 0.35}}, {"charges": "+1/0", "eV": {"HSE06": 0.68, "HISS": 0.91, "TASK": 0.57, "r²SCAN": 0.42}, "against GaAs": {"in the gap": ["HSE06", "HISS", "TASK", "r²SCAN"]}, "in_HSE06": {"both_charges_can_be_the_lowest": false, "note": "The two charges differ in their bonds, so the distortion and any relaxation energy include that rebonding, which may have a barrier.", "from the edges of GaAs, eV": {"over_valence": 0.68, "under_conduction": 0.57}, "from the edges of amorphous HfO₂, eV": {"over_valence": 2.89, "under_conduction": 2.66}, "at the fixed atoms of charge 0": {"vertical_level_eV": 0.53, "relaxation_energy_eV": 0.15}}}, {"charges": "+1/−2", "eV": {"HSE06": 0.44, "HISS": 0.56, "TASK": 0.26, "r²SCAN": 0.16}, "against GaAs": {"in the gap": ["HSE06", "HISS", "TASK", "r²SCAN"]}, "in_HSE06": {"both_charges_can_be_the_lowest": true, "mass_weighted_distortion_angstrom_root_u": 21.8, "note": "The two charges differ in their bonds, so the distortion and any relaxation energy include that rebonding, which may have a barrier.", "from the edges of GaAs, eV": {"over_valence": 0.44, "under_conduction": 0.81}, "from the edges of amorphous HfO₂, eV": {"over_valence": 2.66, "under_conduction": 2.9}, "eV in a cell of twice the area": 0.42}}, {"charges": "0/−1", "eV": {"HSE06": 0.3, "HISS": 0.14, "TASK": -0.09, "r²SCAN": -0.09}, "against GaAs": {"in the gap": ["HSE06", "HISS"], "under the valence edge": ["TASK", "r²SCAN"]}, "in_HSE06": {"both_charges_can_be_the_lowest": false, "note": "The two charges differ in their bonds, so the distortion and any relaxation energy include that rebonding, which may have a barrier.", "from the edges of GaAs, eV": {"over_valence": 0.3, "under_conduction": 0.95}, "from the edges of amorphous HfO₂, eV": {"over_valence": 2.51, "under_conduction": 3.04}, "at the fixed atoms of charge 0": {"vertical_level_eV": 1.43, "relaxation_energy_eV": 1.13}}}, {"charges": "−1/−2", "eV": {"HSE06": 0.35, "HISS": 0.63, "TASK": 0.31, "r²SCAN": 0.14}, "against GaAs": {"in the gap": ["HSE06", "HISS", "TASK", "r²SCAN"]}, "in_HSE06": {"both_charges_can_be_the_lowest": false, "from the edges of GaAs, eV": {"over_valence": 0.35, "under_conduction": 0.9}, "from the edges of amorphous HfO₂, eV": {"over_valence": 2.57, "under_conduction": 2.99}, "at the fixed atoms of charge −1": {"vertical_level_eV": 0.83, "relaxation_energy_eV": 0.48}, "at the fixed atoms of charge −2": {"vertical_level_eV": 0.05, "relaxation_energy_eV": 0.3}, "eV in a cell of twice the area": 0.31}}, {"charges": "−2/−3", "eV": {"HSE06": 0.95, "HISS": 1.24, "TASK": 0.87, "r²SCAN": 0.72}, "against GaAs": {"in the gap": ["HSE06", "HISS", "TASK", "r²SCAN"]}, "in_HSE06": {"both_charges_can_be_the_lowest": true, "mass_weighted_distortion_angstrom_root_u": 4.7, "from the edges of GaAs, eV": {"over_valence": 0.95, "under_conduction": 0.3}, "from the edges of amorphous HfO₂, eV": {"over_valence": 3.17, "under_conduction": 2.39}, "at the fixed atoms of charge −2": {"vertical_level_eV": 1.44, "relaxation_energy_eV": 0.48}, "at the fixed atoms of charge −3": {"vertical_level_eV": 0.55, "relaxation_energy_eV": 0.41}, "eV in a cell of twice the area": 0.81}}], "U = E(q+1) + E(q−1) − 2E(q), in eV, by q": {"+2": {"HSE06": -0.39, "HISS": -0.13, "TASK": -0.34, "r²SCAN": -0.35}, "+1": {"HSE06": 0.57, "HISS": 0.35, "TASK": 0.63, "r²SCAN": 0.54}, "0": {"HSE06": -0.38, "HISS": -0.77, "TASK": -0.66, "r²SCAN": -0.51}, "−1": {"HSE06": 0.06, "HISS": 0.49, "TASK": 0.4, "r²SCAN": 0.22}, "−2": {"HSE06": 0.6, "HISS": 0.62, "TASK": 0.56, "r²SCAN": 0.58}}, "charge_states": [{"charge": "+3", "formation_energy_eV": {"HSE06": 2.66, "HISS": 2.41, "r²SCAN": 3.39}, "in_HSE06": {"net_spin_moment_mu_B": 0, "atoms": [{"atom": "As28", "bonds_angstrom": {"Ga39": 2.487, "Ga20": 2.489, "Ga34": 2.492, "As15": 2.493}, "bond_angles_degrees": [107.2, 107.5, 107.5, 108.1, 109.9, 116.3], "iao_charge": 0.01, "iao_charge_in_the_clean_stack": -0.08}, {"atom": "As29", "bonds_angstrom": {"Ga22": 2.459, "As15": 2.47, "Ga37": 2.477, "Ga38": 2.485}, "bond_angles_degrees": [106.8, 107.0, 107.8, 108.0, 109.9, 116.8], "iao_charge": 0.01, "iao_charge_in_the_clean_stack": -0.08}, {"atom": "As10", "bonds_angstrom": {"Ga5": 2.485, "As15": 2.508, "Ga18": 2.513, "Ga2": 2.526}, "bond_angles_degrees": [99.2, 104.9, 108.7, 109.9, 111.0, 121.5], "iao_charge": -0.04, "iao_charge_in_the_clean_stack": -0.15}, {"atom": "As15", "bonds_angstrom": {"As29": 2.47, "As28": 2.493, "As10": 2.508}, "bond_angles_degrees": [102.9, 103.8, 106.7], "iao_charge": 0.1, "iao_charge_in_the_clean_stack": -0.12}, {"atom": "Ga6", "bonds_angstrom": {"O103": 1.785, "O110": 1.794, "As14": 2.342}, "bond_angles_degrees": [109.7, 115.0, 130.9], "iao_charge": 0.82, "iao_charge_in_the_clean_stack": 0.6}, {"atom": "Ga7", "bonds_angstrom": {"O111": 1.805, "O102": 1.816, "As12": 2.374}, "bond_angles_degrees": [101.8, 126.7, 130.8], "iao_charge": 0.86, "iao_charge_in_the_clean_stack": 0.65}, {"atom": "Ga24", "bonds_angstrom": {"As16": 2.371, "As32": 2.371, "As31": 2.395}, "bond_angles_degrees": [114.5, 117.6, 122.4], "iao_charge": 0.25, "iao_charge_in_the_clean_stack": 0.09}, {"atom": "Hf189", "bonds_angstrom": {"O150": 1.989, "O152": 2.004, "O162": 2.087, "O114": 2.104, "O122": 2.112, "H96": 2.34, "O161": 2.644}, "iao_charge": 1.54, "iao_charge_in_the_clean_stack": 1.54}], "distances_across_the_defect_angstrom": {"As29–As15": 2.47, "As28–As15": 2.49, "As10–As15": 2.51, "As28–As29": 3.88, "As28–As10": 3.94, "As29–As10": 3.99}, "new_bonds_angstrom": {"As10–As15": 2.51, "As15–As28": 2.49, "As15–As29": 2.47}, "broken_bonds_angstrom": {"Ga6–As15": 4.21, "Ga7–As15": 4.47, "As15–Ga24": 4.25, "Hf189–O204": 3.16}, "largest_move_of_a_host_atom_angstrom": {"within 5 Å": 2.46, "beyond": 0.54}, "localised_orbitals": [{"eV": 1.04, "spin": "both", "filling": 0.0, "share_on_the_near_atoms": 0.66, "largest_shares": {"Ga24": 0.19, "As15": 0.14, "As10": 0.09, "As28": 0.07}}, {"eV": 1.46, "spin": "both", "filling": 0.0, "share_on_the_near_atoms": 0.57, "largest_shares": {"As15": 0.15, "As10": 0.08, "Ga24": 0.05, "Ga18": 0.05}}], "included_correction_for_periodic_images_eV": 0.5, "near_atoms_angstrom": {"As15": [0.09, -0.03, 0.04], "As10": [-1.43, 1.42, -1.32], "As28": [-1.45, -1.28, 1.54], "As29": [1.28, 1.48, 1.61], "Ga2": [-2.41, -0.34, -2.85], "O102": [-0.86, -1.35, -3.48], "Ga5": [0.08, 2.87, -2.66], "Ga22": [2.74, 2.91, 0.24], "Ga20": [-2.9, -2.79, 0.19], "Ga18": [-2.89, 2.84, 0.15], "Ga39": [-0.05, -2.71, 3.02], "Ga38": [2.76, 0.08, 3.04], "O103": [1.25, 1.73, -3.6], "Ga34": [-2.93, 0.1, 3.0], "Ga37": [-0.12, 2.94, 3.02], "Ga6": [2.79, 1.01, -3.03], "Ga24": [3.09, -3.0, 0.52], "Ga7": [-0.76, -3.12, -3.07], "As14": [4.18, 1.59, -1.24], "As31": [1.3, -4.19, 1.59], "As32": [4.26, -1.24, 1.58], "As12": [-1.66, -4.35, -1.25], "O110": [3.61, 0.19, -4.4], "O111": [-0.16, -4.44, -4.15], "As16": [4.34, -4.16, -1.13], "O161": [-3.29, -0.47, -10.77], "O162": [-1.03, -1.99, -11.49], "H96": [-2.51, -1.88, 12.41], "Hf189": [-2.25, -1.33, -13.05], "O150": [-2.63, 0.57, -13.5], "O114": [-4.34, -1.58, -13.06], "O152": [-0.32, -2.13, 13.69], "O122": [-2.57, -3.31, -13.72]}}, "change of HSE06's formation energy in a cell of twice the area, eV": -0.09, "higher_forms_without_the_electronic_search": {"r²SCAN": [{"eV_higher": 0.56, "net_spin_moment_mu_B": 0, "new_bonds_angstrom": {"As10–As15": 2.55, "As10–As28": 2.49, "As10–As29": 2.51, "O103–Hf185": 2.56}, "broken_bonds_angstrom": {"Ga2–As10": 4.12, "Ga5–As10": 4.15, "As10–Ga18": 4.36, "O103–Hf212": 3.36, "O161–Hf189": 2.83}}, {"eV_higher": 0.62, "net_spin_moment_mu_B": 0, "new_bonds_angstrom": {"As10–As28": 2.5, "As15–As28": 2.53, "As28–As29": 2.51}, "broken_bonds_angstrom": {"Ga20–As28": 4.31, "As28–Ga34": 4.46, "As28–Ga39": 4.34}}]}}, {"charge": "+2", "formation_energy_eV": {"HSE06": 3.16, "HISS": 3.1, "r²SCAN": 3.63}, "in_HSE06": {"net_spin_moment_mu_B": 1, "atoms": [{"atom": "As28", "bonds_angstrom": {"Ga34": 2.489, "Ga20": 2.49, "Ga39": 2.493, "As15": 2.5}, "bond_angles_degrees": [107.1, 107.4, 107.5, 108.7, 109.8, 116.0], "iao_charge": 0.0, "iao_charge_in_the_clean_stack": -0.08}, {"atom": "As29", "bonds_angstrom": {"Ga22": 2.461, "Ga37": 2.475, "As15": 2.475, "Ga38": 2.492}, "bond_angles_degrees": [106.7, 106.9, 107.3, 107.8, 111.2, 116.4], "iao_charge": 0.0, "iao_charge_in_the_clean_stack": -0.08}, {"atom": "As10", "bonds_angstrom": {"Ga5": 2.478, "Ga18": 2.511, "Ga2": 2.517, "As15": 2.529}, "bond_angles_degrees": [98.3, 104.5, 109.9, 110.5, 110.9, 121.0], "iao_charge": -0.06, "iao_charge_in_the_clean_stack": -0.15}, {"atom": "As15", "bonds_angstrom": {"As29": 2.475, "As28": 2.5, "As10": 2.529}, "bond_angles_degrees": [102.8, 104.2, 106.7], "iao_charge": 0.13, "iao_charge_in_the_clean_stack": -0.12}, {"atom": "Ga24", "bonds_angstrom": {"As32": 2.455, "As16": 2.466, "As31": 2.481}, "bond_angles_degrees": [101.4, 105.4, 108.7], "iao_charge": -0.03, "iao_charge_in_the_clean_stack": 0.09}, {"atom": "Ga6", "bonds_angstrom": {"O103": 1.789, "O110": 1.802, "As14": 2.339}, "bond_angles_degrees": [108.7, 115.2, 130.9], "iao_charge": 0.81, "iao_charge_in_the_clean_stack": 0.6}, {"atom": "Ga7", "bonds_angstrom": {"O111": 1.814, "O102": 1.819, "As12": 2.37}, "bond_angles_degrees": [102.0, 124.8, 131.8], "iao_charge": 0.85, "iao_charge_in_the_clean_stack": 0.65}, {"atom": "Hf189", "bonds_angstrom": {"O150": 1.989, "O152": 2.003, "O162": 2.085, "O114": 2.105, "O122": 2.112, "H96": 2.337, "O161": 2.663}, "iao_charge": 1.54, "iao_charge_in_the_clean_stack": 1.54}], "distances_across_the_defect_angstrom": {"As29–As15": 2.48, "As28–As15": 2.5, "As10–As15": 2.53, "As28–As29": 3.89, "As28–As10": 3.97, "As29–As10": 4.01}, "new_bonds_angstrom": {"As10–As15": 2.53, "As15–As28": 2.5, "As15–As29": 2.48}, "broken_bonds_angstrom": {"Ga6–As15": 4.19, "Ga7–As15": 4.43, "As15–Ga24": 3.69, "Hf189–O204": 3.14}, "largest_move_of_a_host_atom_angstrom": {"within 5 Å": 2.45, "beyond": 0.51}, "hirshfeld_spins": {"Ga24": 0.44, "As31": 0.07, "As16": 0.07}, "hyperfine_couplings_MHz": [{"atom": "Ga24", "isotope": "Ga-69", "isotropic": 2058.8, "principal_values": [1974.4, 1975.7, 2226.3]}, {"atom": "As15", "isotope": "As-75", "isotropic": 557.3, "principal_values": [541.1, 564.3, 566.4]}, {"atom": "As31", "isotope": "As-75", "isotropic": 109.6, "principal_values": [87.3, 91.8, 149.7]}, {"atom": "As16", "isotope": "As-75", "isotropic": 99.6, "principal_values": [78.8, 82.2, 137.8]}], "localised_orbitals": [{"eV": -0.04, "spin": "up", "filling": 1.0, "share_on_the_near_atoms": 0.51, "largest_shares": {"Ga24": 0.34, "As16": 0.07, "As31": 0.07, "As32": 0.06}}, {"eV": 1.03, "spin": "down", "filling": 0.0, "share_on_the_near_atoms": 0.6, "largest_shares": {"Ga24": 0.28, "As10": 0.08, "As15": 0.08, "As31": 0.05}}, {"eV": 1.43, "spin": "up", "filling": 0.0, "share_on_the_near_atoms": 0.63, "largest_shares": {"As15": 0.2, "As28": 0.1, "As10": 0.07, "Ga5": 0.04}}, {"eV": 1.5, "spin": "down", "filling": 0.0, "share_on_the_near_atoms": 0.52, "largest_shares": {"As15": 0.15, "As28": 0.08, "Ga24": 0.05, "Ga6": 0.04}}], "included_correction_for_periodic_images_eV": 0.2, "near_atoms_angstrom": {"As15": [0.1, -0.03, 0.04], "As10": [-1.43, 1.44, -1.34], "As28": [-1.44, -1.29, 1.54], "As29": [1.3, 1.47, 1.61], "Ga2": [-2.42, -0.35, -2.82], "Ga24": [2.7, -2.63, 0.12], "O102": [-0.86, -1.35, -3.47], "Ga5": [0.09, 2.9, -2.63], "Ga22": [2.73, 2.92, 0.24], "Ga20": [-2.91, -2.79, 0.19], "Ga18": [-2.9, 2.84, 0.15], "Ga39": [-0.03, -2.75, 2.99], "Ga38": [2.81, 0.06, 3.0], "Ga34": [-2.92, 0.08, 3.0], "O103": [1.27, 1.76, -3.59], "Ga37": [-0.11, 2.94, 3.02], "Ga6": [2.78, 1.01, -3.01], "Ga7": [-0.73, -3.11, -3.03], "As31": [1.36, -4.15, 1.56], "As14": [4.19, 1.58, -1.23], "As32": [4.21, -1.32, 1.54], "As12": [-1.65, -4.35, -1.24], "O110": [3.59, 0.19, -4.39], "As16": [4.3, -4.1, -1.06], "O111": [-0.17, -4.42, -4.15], "O161": [-3.29, -0.47, -10.76], "O162": [-1.03, -2.0, -11.49], "H96": [-2.51, -1.89, 12.41], "Hf189": [-2.25, -1.34, -13.05], "O150": [-2.62, 0.56, -13.5], "O114": [-4.34, -1.58, -13.05], "O152": [-0.31, -2.14, 13.7], "O122": [-2.56, -3.32, -13.72]}}, "change of HSE06's formation energy in a cell of twice the area, eV": -0.11, "higher_forms_without_the_electronic_search": {"r²SCAN": [{"eV_higher": 0.24, "net_spin_moment_mu_B": 1, "new_bonds_angstrom": {"As10–As29": 2.51, "As15–As29": 2.53, "As28–As29": 2.52}, "broken_bonds_angstrom": {"Ga22–As29": 3.86, "As29–Ga37": 4.35, "As29–Ga38": 4.11}}, {"eV_higher": 0.35, "net_spin_moment_mu_B": 1, "new_bonds_angstrom": {"As10–As28": 2.51, "As15–As28": 2.54, "As28–As29": 2.52}, "broken_bonds_angstrom": {"Ga20–As28": 4.19, "As28–Ga34": 4.14, "As28–Ga39": 4.09}}]}}, {"charge": "+1", "formation_energy_eV": {"HSE06": 3.27, "HISS": 3.66, "r²SCAN": 3.52}, "in_HSE06": {"net_spin_moment_mu_B": 0, "atoms": [{"atom": "As28", "bonds_angstrom": {"As10": 2.491, "As29": 2.491, "As15": 2.519}, "bond_angles_degrees": [103.4, 105.3, 108.3], "iao_charge": 0.11, "iao_charge_in_the_clean_stack": -0.08}, {"atom": "As29", "bonds_angstrom": {"Ga22": 2.439, "Ga38": 2.478, "As28": 2.491, "Ga37": 2.499}, "bond_angles_degrees": [106.9, 107.4, 108.6, 109.2, 109.5, 114.9], "iao_charge": 0.0, "iao_charge_in_the_clean_stack": -0.08}, {"atom": "As10", "bonds_angstrom": {"Ga5": 2.451, "As28": 2.491, "Ga18": 2.52, "Ga2": 2.529}, "bond_angles_degrees": [96.2, 105.9, 108.6, 110.8, 113.8, 119.7], "iao_charge": -0.06, "iao_charge_in_the_clean_stack": -0.15}, {"atom": "As15", "bonds_angstrom": {"As28": 2.519, "Ga24": 2.519, "Ga6": 2.565, "Ga7": 2.667}, "bond_angles_degrees": [99.4, 102.8, 102.8, 111.0, 118.2, 118.7], "iao_charge": -0.04, "iao_charge_in_the_clean_stack": -0.12}, {"atom": "Ga20", "bonds_angstrom": {"As27": 2.478, "As12": 2.52, "As11": 2.57, "Ga39": 2.809}, "bond_angles_degrees": [92.4, 101.2, 101.6, 104.4, 104.9, 146.9], "iao_charge": -0.01, "iao_charge_in_the_clean_stack": 0.07}, {"atom": "Ga34", "bonds_angstrom": {"As43": 2.399, "As42": 2.401, "As25": 2.409}, "bond_angles_degrees": [114.1, 118.4, 118.7], "iao_charge": 0.21, "iao_charge_in_the_clean_stack": 0.09}, {"atom": "Ga39", "bonds_angstrom": {"As31": 2.499, "As44": 2.5, "As47": 2.621, "Ga20": 2.809}, "bond_angles_degrees": [94.6, 95.9, 101.5, 103.0, 107.1, 150.3], "iao_charge": 0.01, "iao_charge_in_the_clean_stack": 0.08}], "distances_across_the_defect_angstrom": {"As28–As10": 2.49, "As28–As29": 2.49, "As28–As15": 2.52, "As10–As15": 3.93, "As29–As10": 3.96, "As29–As15": 4.06}, "new_bonds_angstrom": {"As10–As28": 2.49, "As15–As28": 2.52, "Ga20–Ga39": 2.81, "As28–As29": 2.49}, "broken_bonds_angstrom": {"Ga20–As28": 3.7, "As28–Ga34": 4.43, "As28–Ga39": 3.71}, "largest_move_of_a_host_atom_angstrom": {"within 5 Å": 2.37, "beyond": 0.21}, "localised_orbitals": [{"eV": 1.45, "spin": "both", "filling": 0.0, "share_on_the_near_atoms": 0.49, "largest_shares": {"As28": 0.11, "Ga39": 0.08, "As29": 0.06, "Ga20": 0.05}}], "included_correction_for_periodic_images_eV": 0.05, "near_atoms_angstrom": {"As28": [-0.05, -0.06, 0.07], "As10": [-1.36, 1.45, -1.41], "As29": [1.38, 1.45, 1.44], "As15": [1.43, -1.32, -1.54], "Ga2": [-2.41, -0.38, -2.81], "Ga20": [-2.49, -2.8, 0.58], "Ga39": [-0.5, -2.77, 2.57], "Ga24": [2.79, -2.64, 0.11], "Ga6": [2.57, 0.56, -2.85], "Ga5": [0.2, 2.87, -2.66], "O102": [-0.9, -1.27, -3.6], "Ga18": [-2.81, 2.83, 0.11], "Ga38": [2.72, 0.0, 2.94], "Ga7": [-0.3, -2.89, -2.83], "Ga37": [-0.07, 2.88, 2.87], "Ga22": [2.88, 2.89, 0.15], "As11": [-3.89, -1.43, -1.08], "Ga34": [-3.16, 0.22, 3.21], "As47": [1.13, -1.44, 4.14], "As31": [1.31, -4.1, 1.48], "As12": [-1.56, -4.26, -1.24], "As25": [-4.31, 1.46, 1.49], "As42": [-1.45, 1.47, 4.34], "As27": [-4.23, -4.2, 1.67], "As44": [-1.48, -4.2, 4.37], "As43": [-4.38, -1.42, 4.46]}}, "change of HSE06's formation energy in a cell of twice the area, eV": 0.13, "higher_forms_without_the_electronic_search": {"HSE06": [{"eV_higher": 0.16, "net_spin_moment_mu_B": 0, "new_bonds_angstrom": {"As10–As28": 2.49, "As15–As28": 2.52, "As28–As29": 2.5}, "broken_bonds_angstrom": {"Ga20–As28": 4.25, "As28–Ga34": 3.83, "As28–Ga39": 3.74}}], "r²SCAN": [{"eV_higher": 0.15, "net_spin_moment_mu_B": 0, "new_bonds_angstrom": {"As10–As28": 2.51, "As15–As28": 2.53, "As28–As29": 2.51}, "broken_bonds_angstrom": {"Ga20–As28": 4.25, "As28–Ga34": 3.84, "As28–Ga39": 3.75}}, {"eV_higher": 0.23, "net_spin_moment_mu_B": 0, "new_bonds_angstrom": {"As10–As15": 2.5, "As15–As29": 2.56}, "broken_bonds_angstrom": {"Ga7–As15": 4.11, "As15–Ga24": 4.15}}, {"eV_higher": 0.39, "net_spin_moment_mu_B": 0, "new_bonds_angstrom": {"As10–As15": 2.53, "As10–As28": 2.48, "As10–As29": 2.52}, "broken_bonds_angstrom": {"Ga2–As10": 4.12, "Ga5–As10": 3.82, "As10–Ga18": 3.7}}, {"eV_higher": 0.76, "net_spin_moment_mu_B": 0, "new_bonds_angstrom": {"Ga7–H112": 1.54, "As10–As15": 2.56, "As15–O102": 1.88}, "broken_bonds_angstrom": {"Ga7–As15": 3.39, "Ga7–O102": 3.28, "Ga8–H112": 3.15, "As15–Ga24": 4.49, "H112–Hf195": 3.47}}, {"eV_higher": 0.84, "net_spin_moment_mu_B": 0, "new_bonds_angstrom": {"As10–As15": 2.51, "As10–As28": 2.55, "Hf189–O204": 2.52}, "broken_bonds_angstrom": {"Ga5–As10": 3.86, "As10–Ga18": 4.3}}]}}, {"charge": "0", "formation_energy_eV": {"HSE06": 3.95, "HISS": 4.57, "r²SCAN": 3.94}, "in_HSE06": {"net_spin_moment_mu_B": 1, "atoms": [{"atom": "As28", "bonds_angstrom": {"Ga20": 2.467, "Ga39": 2.48, "As29": 2.494, "Ga34": 2.52}, "bond_angles_degrees": [105.3, 106.0, 108.8, 109.9, 110.3, 116.0], "iao_charge": -0.01, "iao_charge_in_the_clean_stack": -0.08}, {"atom": "As29", "bonds_angstrom": {"As10": 2.492, "As28": 2.494, "As15": 2.527}, "bond_angles_degrees": [103.2, 103.2, 106.9], "iao_charge": 0.12, "iao_charge_in_the_clean_stack": -0.08}, {"atom": "As10", "bonds_angstrom": {"Ga5": 2.483, "As29": 2.492, "Ga2": 2.499, "Ga18": 2.543}, "bond_angles_degrees": [99.2, 104.1, 105.8, 107.5, 114.1, 122.9], "iao_charge": -0.07, "iao_charge_in_the_clean_stack": -0.15}, {"atom": "As15", "bonds_angstrom": {"As29": 2.527, "Ga24": 2.528, "Ga7": 2.586, "Ga6": 2.617}, "bond_angles_degrees": [95.1, 99.2, 111.0, 114.5, 114.6, 118.4], "iao_charge": -0.05, "iao_charge_in_the_clean_stack": -0.12}, {"atom": "Ga37", "bonds_angstrom": {"As42": 2.477, "As26": 2.498, "As45": 2.501}, "bond_angles_degrees": [102.1, 105.9, 107.1], "iao_charge": -0.03, "iao_charge_in_the_clean_stack": 0.08}, {"atom": "Ga22", "bonds_angstrom": {"As30": 2.513, "As14": 2.561, "As13": 2.568, "Ga38": 2.681}, "bond_angles_degrees": [92.0, 93.5, 103.8, 103.9, 105.1, 151.6], "iao_charge": -0.01, "iao_charge_in_the_clean_stack": 0.08}, {"atom": "Ga38", "bonds_angstrom": {"As46": 2.483, "As32": 2.512, "As47": 2.61, "Ga22": 2.681}, "bond_angles_degrees": [97.0, 97.8, 101.6, 103.3, 107.5, 145.9], "iao_charge": 0.03, "iao_charge_in_the_clean_stack": 0.08}], "distances_across_the_defect_angstrom": {"As29–As10": 2.49, "As28–As29": 2.49, "As29–As15": 2.53, "As28–As10": 3.91, "As10–As15": 3.93, "As28–As15": 4.03}, "new_bonds_angstrom": {"As10–As29": 2.49, "As15–As29": 2.53, "Ga22–Ga38": 2.68, "As28–As29": 2.49}, "broken_bonds_angstrom": {"Ga22–As29": 3.59, "As29–Ga37": 3.92, "As29–Ga38": 3.77}, "largest_move_of_a_host_atom_angstrom": {"within 5 Å": 2.35, "beyond": 0.53}, "hirshfeld_spins": {"Ga37": 0.35, "As26": 0.07, "Ga22": 0.07, "As42": 0.06}, "hyperfine_couplings_MHz": [{"atom": "Ga37", "isotope": "Ga-69", "isotropic": 2035.1, "principal_values": [1963.0, 1964.5, 2177.9]}, {"atom": "Ga22", "isotope": "Ga-69", "isotropic": 439.6, "principal_values": [425.6, 433.9, 459.3]}, {"atom": "As14", "isotope": "As-75", "isotropic": 127.3, "principal_values": [113.4, 114.6, 153.7]}, {"atom": "As42", "isotope": "As-75", "isotropic": 104.6, "principal_values": [85.3, 89.2, 139.1]}], "localised_orbitals": [{"eV": 0.58, "spin": "up", "filling": 1.0, "share_on_the_near_atoms": 0.44, "largest_shares": {"Ga37": 0.28, "As26": 0.07, "Ga22": 0.07, "As42": 0.06}}, {"eV": 1.43, "spin": "down", "filling": 0.0, "share_on_the_near_atoms": 0.48, "largest_shares": {"Ga37": 0.24, "Ga22": 0.07, "As26": 0.05, "As42": 0.05}}, {"eV": 1.68, "spin": "up", "filling": 0.0, "share_on_the_near_atoms": 0.52, "largest_shares": {"As29": 0.11, "As10": 0.07, "Ga38": 0.07, "Ga22": 0.05}}, {"eV": 1.74, "spin": "down", "filling": 0.0, "share_on_the_near_atoms": 0.49, "largest_shares": {"As29": 0.11, "Ga38": 0.06, "As10": 0.06, "Ga37": 0.05}}], "included_correction_for_periodic_images_eV": -0.01, "near_atoms_angstrom": {"As29": [0.08, 0.07, 0.08], "As10": [-1.47, 1.33, -1.4], "As28": [-1.44, -1.38, 1.41], "As15": [1.32, -1.44, -1.53], "Ga22": [2.73, 2.41, 0.73], "Ga5": [0.17, 2.8, -2.55], "Ga6": [2.52, 0.51, -2.8], "Ga2": [-2.47, -0.43, -2.88], "Ga24": [2.78, -2.68, 0.12], "Ga38": [2.83, 0.51, 2.62], "Ga39": [0.04, -2.68, 2.92], "O102": [-0.96, -1.33, -3.64], "Ga18": [-2.87, 2.79, 0.14], "Ga37": [0.11, 2.84, 2.85], "Ga34": [-2.85, 0.08, 2.91], "Ga20": [-2.88, -2.91, 0.12], "Ga7": [-0.33, -2.93, -2.85], "As13": [1.42, 3.99, -0.81], "As47": [1.46, -1.1, 4.14], "As14": [4.1, 1.49, -1.23], "As32": [4.22, -1.25, 1.48], "As42": [-1.42, 1.52, 4.29], "As26": [-1.49, 4.27, 1.57], "As30": [4.17, 4.26, 1.65], "As46": [4.24, 1.54, 4.39], "As45": [1.36, 4.35, 4.4]}}, "higher_forms_without_the_electronic_search": {"HSE06": [{"eV_higher": 0.42, "net_spin_moment_mu_B": 3}], "r²SCAN": [{"eV_higher": 0.18, "net_spin_moment_mu_B": 1, "new_bonds_angstrom": {"As10–As28": 2.51, "As15–As28": 2.54, "Ga20–Ga39": 2.79, "As28–As29": 2.51, "Hf189–O204": 2.53}, "broken_bonds_angstrom": {"Ga20–As28": 3.72, "As28–Ga34": 3.95, "As28–Ga39": 3.62}}, {"eV_higher": 0.21, "net_spin_moment_mu_B": 3, "new_bonds_angstrom": {"Hf189–O204": 2.5}}, {"eV_higher": 0.3, "net_spin_moment_mu_B": 1, "new_bonds_angstrom": {"As15–As29": 2.57}, "broken_bonds_angstrom": {"Ga7–As15": 4.06}}, {"eV_higher": 0.56, "net_spin_moment_mu_B": 1, "new_bonds_angstrom": {"As10–As15": 2.6, "Hf189–O204": 2.49}, "broken_bonds_angstrom": {"As10–Ga18": 4.08}}]}}, {"charge": "−1", "formation_energy_eV": {"HSE06": 4.25, "HISS": 4.71, "r²SCAN": 3.86}, "in_HSE06": {"net_spin_moment_mu_B": 0, "atoms": [{"atom": "As28", "bonds_angstrom": {"Ga20": 2.43, "Ga39": 2.431, "Ga34": 2.443}, "bond_angles_degrees": [100.2, 100.6, 100.9], "iao_charge": -0.2, "iao_charge_in_the_clean_stack": -0.08}, {"atom": "As29", "bonds_angstrom": {"Ga22": 2.412, "Ga37": 2.436, "Ga38": 2.436}, "bond_angles_degrees": [99.4, 99.7, 101.3], "iao_charge": -0.19, "iao_charge_in_the_clean_stack": -0.08}, {"atom": "As10", "bonds_angstrom": {"Ga5": 2.432, "Ga18": 2.488, "Ga2": 2.505}, "bond_angles_degrees": [113.0, 114.7, 124.6], "iao_charge": -0.04, "iao_charge_in_the_clean_stack": -0.15}, {"atom": "As15", "bonds_angstrom": {"Ga24": 2.491, "Ga7": 2.548, "Ga6": 2.588}, "bond_angles_degrees": [117.2, 120.2, 121.1], "iao_charge": -0.02, "iao_charge_in_the_clean_stack": -0.12}], "distances_across_the_defect_angstrom": {"As28–As29": 3.51, "As28–As10": 3.94, "As29–As10": 3.96, "As28–As15": 4.2, "As29–As15": 4.23, "As10–As15": 4.41}, "largest_move_of_a_host_atom_angstrom": {"within 5 Å": 0.31, "beyond": 0.05}, "hirshfeld_spins": {"As15": 0.71, "As10": -0.66}, "localised_orbitals": [{"eV": -0.42, "spin": "down", "filling": 1.0, "share_on_the_near_atoms": 0.43, "largest_shares": {"As28": 0.15, "As29": 0.1, "Ga20": 0.03, "Ga22": 0.03}}, {"eV": -0.41, "spin": "up", "filling": 1.0, "share_on_the_near_atoms": 0.41, "largest_shares": {"As28": 0.12, "As29": 0.1, "Ga22": 0.03, "Ga20": 0.03}}, {"eV": -0.23, "spin": "down", "filling": 1.0, "share_on_the_near_atoms": 0.39, "largest_shares": {"As28": 0.12, "As29": 0.12, "As30": 0.04, "As27": 0.03}}, {"eV": -0.22, "spin": "up", "filling": 1.0, "share_on_the_near_atoms": 0.4, "largest_shares": {"As28": 0.14, "As29": 0.11, "As27": 0.04, "As30": 0.04}}, {"eV": 0.82, "spin": "up", "filling": 0.0, "share_on_the_near_atoms": 0.81, "largest_shares": {"As10": 0.59}}, {"eV": 1.09, "spin": "down", "filling": 0.0, "share_on_the_near_atoms": 0.78, "largest_shares": {"As15": 0.61}}], "included_correction_for_periodic_images_eV": 0.04, "near_atoms_angstrom": {"As28": [-1.29, -1.2, 1.34], "As29": [1.18, 1.29, 1.37], "As10": [-1.54, 1.54, -1.48], "As15": [1.57, -1.57, -1.72], "Ga2": [-2.43, -0.38, -2.83], "Ga6": [2.53, 0.56, -2.83], "Ga24": [2.79, -2.66, 0.16], "Ga5": [0.14, 2.88, -2.61], "Ga39": [-0.12, -2.67, 2.89], "Ga22": [2.72, 2.82, 0.33], "O102": [-0.92, -1.29, -3.62], "Ga20": [-2.82, -2.77, 0.29], "Ga38": [2.72, 0.16, 2.9], "Ga34": [-2.8, -0.06, 2.87], "Ga37": [0.04, 2.81, 2.89], "Ga18": [-2.87, 2.84, 0.17], "Ga7": [-0.29, -2.91, -2.83]}}, "change of HSE06's formation energy in a cell of twice the area, eV": 0.11, "higher_forms_without_the_electronic_search": {"r²SCAN": [{"eV_higher": 0.22, "net_spin_moment_mu_B": 0, "new_bonds_angstrom": {"Hf189–O204": 2.53}}, {"eV_higher": 0.5, "net_spin_moment_mu_B": 0, "new_bonds_angstrom": {"As10–As15": 2.73, "Hf189–O204": 2.49}, "broken_bonds_angstrom": {"As10–Ga18": 3.76}}, {"eV_higher": 0.73, "net_spin_moment_mu_B": 0, "new_bonds_angstrom": {"As10–As29": 2.51, "As15–As29": 2.54, "Ga22–Ga38": 2.56, "As28–As29": 2.51, "Ga37–Ga38": 2.58, "Hf189–O204": 2.52}, "broken_bonds_angstrom": {"Ga22–As29": 3.69, "As29–Ga37": 3.95, "As29–Ga38": 3.41, "As32–Ga38": 3.12}}]}}, {"charge": "−2", "formation_energy_eV": {"HSE06": 4.6, "HISS": 5.34, "r²SCAN": 4.0}, "in_HSE06": {"net_spin_moment_mu_B": 1, "atoms": [{"atom": "As28", "bonds_angstrom": {"Ga39": 2.416, "Ga20": 2.436, "Ga34": 2.437}, "bond_angles_degrees": [99.9, 101.6, 101.8], "iao_charge": -0.18, "iao_charge_in_the_clean_stack": -0.08}, {"atom": "As29", "bonds_angstrom": {"Ga38": 2.416, "Ga22": 2.418, "Ga37": 2.429}, "bond_angles_degrees": [98.9, 100.3, 102.7], "iao_charge": -0.18, "iao_charge_in_the_clean_stack": -0.08}, {"atom": "As10", "bonds_angstrom": {"Ga5": 2.388, "Ga2": 2.431, "Ga18": 2.458}, "bond_angles_degrees": [105.9, 106.6, 113.8], "iao_charge": -0.24, "iao_charge_in_the_clean_stack": -0.15}, {"atom": "As15", "bonds_angstrom": {"Ga24": 2.495, "Ga7": 2.545, "Ga6": 2.583}, "bond_angles_degrees": [117.5, 120.2, 120.7], "iao_charge": -0.03, "iao_charge_in_the_clean_stack": -0.12}], "distances_across_the_defect_angstrom": {"As28–As29": 3.5, "As29–As10": 3.64, "As28–As10": 3.67, "As10–As15": 4.05, "As28–As15": 4.19, "As29–As15": 4.21}, "largest_move_of_a_host_atom_angstrom": {"within 5 Å": 0.28, "beyond": 0.07}, "hirshfeld_spins": {"As15": 0.71}, "hyperfine_couplings_MHz": [{"atom": "As15", "isotope": "As-75", "isotropic": 110.2, "principal_values": [-128.5, -127.1, 586.3]}, {"atom": "As10", "isotope": "As-75", "isotropic": 76.4, "principal_values": [62.5, 63.4, 103.4]}, {"atom": "As16", "isotope": "As-75", "isotropic": 62.6, "principal_values": [44.9, 46.2, 96.7]}, {"atom": "Ga6", "isotope": "Ga-69", "isotropic": -62.9, "principal_values": [-69.4, -61.8, -57.5]}], "localised_orbitals": [{"eV": 0.01, "spin": "up", "filling": 1.0, "share_on_the_near_atoms": 0.43, "largest_shares": {"As28": 0.14, "As29": 0.12, "As27": 0.03, "As30": 0.03}}, {"eV": 0.01, "spin": "down", "filling": 1.0, "share_on_the_near_atoms": 0.41, "largest_shares": {"As28": 0.14, "As29": 0.11, "As27": 0.04, "As30": 0.03}}, {"eV": 0.13, "spin": "down", "filling": 1.0, "share_on_the_near_atoms": 0.54, "largest_shares": {"As10": 0.18, "As29": 0.11, "As28": 0.05, "Ga38": 0.04}}, {"eV": 0.14, "spin": "up", "filling": 1.0, "share_on_the_near_atoms": 0.49, "largest_shares": {"As10": 0.19, "As29": 0.09, "As9": 0.04, "Ga38": 0.04}}, {"eV": 1.37, "spin": "down", "filling": 0.0, "share_on_the_near_atoms": 0.78, "largest_shares": {"As15": 0.59}}], "included_correction_for_periodic_images_eV": 0.23, "near_atoms_angstrom": {"As28": [-1.28, -1.21, 1.36], "As10": [-1.26, 1.33, -1.27], "As29": [1.2, 1.26, 1.41], "As15": [1.55, -1.55, -1.71], "Ga2": [-2.38, -0.19, -2.8], "Ga6": [2.5, 0.58, -2.83], "Ga24": [2.78, -2.65, 0.17], "Ga5": [0.03, 2.82, -2.62], "Ga22": [2.69, 2.82, 0.32], "Ga18": [-2.8, 2.75, 0.01], "Ga20": [-2.83, -2.74, 0.27], "Ga39": [-0.13, -2.69, 2.9], "O102": [-0.9, -1.25, -3.65], "Ga34": [-2.81, -0.05, 2.85], "Ga38": [2.74, 0.18, 2.92], "Ga37": [0.03, 2.82, 2.87], "Ga7": [-0.31, -2.87, -2.83]}}, "change of HSE06's formation energy in a cell of twice the area, eV": 0.07}, {"charge": "−3", "formation_energy_eV": {"HSE06": 5.56, "HISS": 6.58, "r²SCAN": 4.72}, "in_HSE06": {"net_spin_moment_mu_B": 0, "atoms": [{"atom": "As28", "bonds_angstrom": {"Ga39": 2.416, "Ga34": 2.429, "Ga20": 2.442}, "bond_angles_degrees": [100.3, 101.3, 102.4], "iao_charge": -0.16, "iao_charge_in_the_clean_stack": -0.08}, {"atom": "As29", "bonds_angstrom": {"Ga38": 2.416, "Ga22": 2.423, "Ga37": 2.425}, "bond_angles_degrees": [99.2, 99.8, 103.4], "iao_charge": -0.16, "iao_charge_in_the_clean_stack": -0.08}, {"atom": "As10", "bonds_angstrom": {"Ga5": 2.385, "Ga2": 2.436, "Ga18": 2.437}, "bond_angles_degrees": [105.5, 106.5, 114.4], "iao_charge": -0.23, "iao_charge_in_the_clean_stack": -0.15}, {"atom": "As15", "bonds_angstrom": {"Ga24": 2.437, "Ga7": 2.466, "Ga6": 2.513}, "bond_angles_degrees": [111.6, 114.7, 115.0], "iao_charge": -0.24, "iao_charge_in_the_clean_stack": -0.12}], "distances_across_the_defect_angstrom": {"As28–As29": 3.49, "As29–As10": 3.61, "As28–As10": 3.64, "As10–As15": 3.72, "As28–As15": 3.83, "As29–As15": 3.87}, "largest_move_of_a_host_atom_angstrom": {"within 5 Å": 0.27, "beyond": 0.1}, "localised_orbitals": [{"eV": 0.19, "spin": "both", "filling": 1.0, "share_on_the_near_atoms": 0.55, "largest_shares": {"As28": 0.16, "As29": 0.16, "As27": 0.04, "As30": 0.04}}, {"eV": 0.28, "spin": "both", "filling": 1.0, "share_on_the_near_atoms": 0.62, "largest_shares": {"As10": 0.12, "As28": 0.11, "As29": 0.11, "As15": 0.09}}, {"eV": 0.63, "spin": "both", "filling": 1.0, "share_on_the_near_atoms": 0.72, "largest_shares": {"As15": 0.32, "As10": 0.17, "As16": 0.06}}], "included_correction_for_periodic_images_eV": 0.55, "near_atoms_angstrom": {"As28": [-1.28, -1.19, 1.36], "As29": [1.19, 1.27, 1.4], "As10": [-1.27, 1.36, -1.24], "As15": [1.29, -1.33, -1.47], "Ga2": [-2.34, -0.19, -2.79], "Ga6": [2.43, 0.47, -2.8], "Ga24": [2.75, -2.59, 0.02], "Ga5": [0.04, 2.82, -2.6], "Ga22": [2.69, 2.81, 0.3], "Ga39": [-0.12, -2.68, 2.87], "Ga20": [-2.82, -2.74, 0.25], "Ga7": [-0.18, -2.81, -2.78], "Ga18": [-2.82, 2.78, 0.0], "O102": [-0.89, -1.23, -3.67], "Ga38": [2.75, 0.17, 2.89], "Ga34": [-2.82, -0.05, 2.85], "Ga37": [0.03, 2.83, 2.86]}}, "change of HSE06's formation energy in a cell of twice the area, eV": -0.08, "higher_forms_without_the_electronic_search": {"r²SCAN": [{"eV_higher": 0.06, "net_spin_moment_mu_B": 0, "new_bonds_angstrom": {"Hf189–O204": 2.49}}, {"eV_higher": 0.3, "net_spin_moment_mu_B": 0, "new_bonds_angstrom": {"Hf189–O204": 2.53}}]}}], "to_add_to_HSE06's_formation_energies_eV": {"with Ga from GaAs that is in equilibrium with the element As": -0.93}, "agreement_of_the_functionals": {"formation_energies_of_one_sign": "7 of 7"}, "run_times": ["r²SCAN relaxation in our DFT code (215 atoms): 188 s on 16 vCPUs (AMD EPYC).", "search of the defect's forms with the learned potential PET-MAD, 2 runs (214 atoms): 243 to 270 s each on 16 vCPUs (AMD EPYC).", "r²SCAN single point with a search for lower states in our DFT code (215 atoms): 187 s on 32 vCPUs (AMD EPYC).", "r²SCAN rough single points on the proposed forms in our DFT code, 4 runs (214 atoms): 261 to 289 s each on 16 vCPUs (AMD EPYC 9755).", "r²SCAN relaxation in our DFT code, 74 runs (214 to 215 atoms): 14 to 37 s each on one H100.", "relaxations with a learned potential, and not DFT, 14 runs (214 atoms): 5 to 15 s each on one shared H100.", "r²SCAN single point with a search for lower states in our DFT code, 8 runs (214 atoms): 18 to 36 s each on one H100.", "HSE06 relaxation in our DFT code (215 atoms): 30 s on one H200.", "HSE06 single point with a search for lower states in our DFT code (215 atoms): 75 s on one H200.", "HSE06 relaxation in our DFT code, 17 runs (214 to 430 atoms): 23 to 144 s each on one H100.", "HSE06 single point with a search for lower states in our DFT code, 16 runs (214 atoms): 60 to 84 s each on one H100.", "HISS single point with a search for lower states in our DFT code, 7 runs (214 atoms): 74 to 106 s each on one H100.", "HISS single point with a search for lower states in our DFT code (215 atoms): 84 s on one H200.", "TASK single point with a search for lower states in our DFT code, 7 runs (214 atoms): 19 to 31 s each on one H100.", "TASK single point with a search for lower states in our DFT code (215 atoms): 180 s on 32 vCPUs (AMD EPYC)."]}